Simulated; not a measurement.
{"formula": "ZrMo2Fe9", "space_group": "R-3m", "property": "Bader charges", "method": {"name": "r²SCAN, with Bader's analysis of the density", "program": "our DFT code", "known_error": "In our tests on over 100 crystals, our DFT code's and VASP's mean charges of an element differed by 0.01 e in the median, and by about 0.3 e at most, in perchlorates, where our DFT code's match a calculation with all the electrons."}, "notes": ["Sites are numbered by element in the order of the structure's list, and are given only where an element's atoms differ by 0.05 e or more.", "A Bader charge is not an oxidation state: in a salt it's usually smaller, and in an alloy it also counts how the atoms share the space.", "Our own script averages the atoms' charges, and gives any maximum of the density on a bond between two like atoms of a non-metal or metalloid to those atoms.", "Electrons between the atoms, as in an electride, count as an atom's unless the density has a maximum there.", "The remaining notes are on the crystal's structure and ground state.", "r²SCAN puts the magnetic metals Cr, Fe and Co too low in energy beside many of their compounds, so one that has been made can seem unstable, most of all where that element is among its competing phases.", "r²SCAN can give a metal moments that are too large, or that the real one lacks, and can choose the wrong order."], "structure": {"cell": {"a": 4.84, "c": 23.6}, "sites": [["Zr", "3a", 0, 0, 0], ["Mo", "6c", 0, 0, 0.1479], ["Fe", "3b", 0, 0, 0.5], ["Fe", "6c", 0, 0, 0.333], ["Fe", "18h", 0.1656, 0.8344, 0.248]], "relaxed_in": "r²SCAN", "starting_structure": "a calculated one from the Alexandria database"}, "values": {"mean_charges_e": {"Zr": 1.64, "Mo": 0.29, "Fe": -0.25}, "charges_of_unlike_sites_e": {"Fe1": -0.2, "Fe2": -0.38, "Fe3": -0.21}, "mean_basin_volumes_Å3": {"Zr": 13.9, "Mo": 16.3, "Fe": 12.6}}, "ground_state": {"method": "r²SCAN", "program": "our DFT code", "energy_above_hull_meV_per_atom": 127, "magnetic_order": "ferromagnetic"}, "run_times": {"this_property": ["Our DFT code, r²SCAN single point with Bader charges (12 atoms, 784 k-points, spin-polarised): 38 s on 16 vCPUs (Intel Xeon)."]}}